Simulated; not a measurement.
{"formula": "BaAg2SnS4", "space_group": "I222", "property": "relaxed structure and ground state", "method": {"name": "PBEsol", "program": "dft", "in_general": "The crystal is relaxed with density functional theory in a plane-wave PAW code, using PBEsol, a GGA functional, with spin. DFT starts from a learned potential's guess (PET-MAD or PET-OMat) where that lies near the starting structure, and from the starting structure too where the guess goes far. A few collinear magnetic orders are tried wherever a moment survives, and the relaxation keeps the starting symmetry unless such an order lowers it. All this is at 0 K, for perfectly ordered crystals, without zero-point energy, spin–orbit coupling, a Hubbard U or long-range dispersion forces."}, "structure": {"cell": {"a": 6.766, "b": 7.092, "c": 8.082}, "sites": [["Ag", "4i", 0, 0, 0.314], ["Ba", "2b", 0.5, 0, 0], ["Sn", "2d", 0, 0.5, 0], ["S", "8k", 0.2049, 0.3045, 0.1734]], "relaxed_in": "PBEsol", "starting_structure": "a measured one from the Crystallography Open Database", "before_relaxation": {"space_group": "I222", "cell": {"a": 6.854, "b": 7.127, "c": 8.117}, "sites": [["Ag", "4i", 0, 0, 0.2959], ["Ba", "2b", 0.5, 0, 0], ["Sn", "2d", 0, 0.5, 0], ["S", "8k", 0.2016, 0.3057, 0.1681]]}}, "values": {"volume_Å3_per_atom": 24.24, "density_g_per_cm3": 5.14, "formation_energy_eV_per_atom": -0.785, "band_gap_eV": 0.24, "least_direct_gap_eV": 0.66, "magnetic_order": "none"}, "measured": ["Measured at an unlisted temperature: a = 6.854 Å, b = 7.127 Å and c = 8.117 Å (Teske and Vetter, Zeitschrift für anorganische und allgemeine Chemie 427, 200, 1976; COD 1509717). The relaxed volume is 2.2% smaller. In the measured cell, the relaxed fractional coordinates put every atom within 0.15 Å of its measured place."], "notes_on_the_results": {"notes": ["Relaxed BaAg₂SnS₄: space group I222, 8 atoms in the primitive cell, 24.24 Å³ per atom, 5.14 g/cm³", "Neighbours: Ag has 4 S (2 at 2.43 and 2 at 2.81 Å, the nearest two 175° apart) and 1 Ag at 3.01 Å [AgS₄, with angles of 89, 93, 132 and 175°]. Ba has 8 S (4 at 3.26 and 4 at 3.29 Å) [BaS₈ triangular dodecahedron]. Sn has 4 S at 2.41 Å [SnS₄ tetrahedron]. S has 1 Sn at 2.41 Å, 2 Ag at 2.43 and 2.81 Å and 2 Ba at 3.26 and 3.29 Å. The shortest Ag–Sn distance is 3.70 Å and Ag–Ba 3.85 Å.", "DFT ends in this structure both from the starting structure and from a learned potential's guess.", "Formation energy: −0.785 eV per atom, from fcc Ag (space group Fm-3m), bcc Ba (space group Im-3m), white Sn (space group I4_1/amd; PBEsol puts this form 26 meV per atom lower than grey Sn) and orthorhombic S₈ (space group Fddd).", "Magnetism: no moments survive from a start with parallel spins.", "Band gap (PBEsol): 0.24 eV, indirect, from the zone-boundary point k = (0, 0, 1) to Γ. The least direct gap is 0.66 eV, at the zone-boundary point k = (0, 0, 1). Here k is in the reciprocal axes of the conventional cell."]}, "run_times": {"this_calculation": ["PBEsol single point, 7 runs (8 atoms): from 8 s (6×6×6 k-mesh) to 13 s (4×4×4 k-mesh, spin-polarised) on 4 vCPUs, summing to 70 s.", "PBEsol relaxation, 2 runs (8 atoms): 10 s (4×4×4 k-mesh, 5 steps) and 11 s (96 k-points, 6 steps) on 4 vCPUs (AMD EPYC).", "PBEsol single point with band energies, 3 runs (8 atoms, 5×5×5 k-mesh): from 7 s (bands at 15 k-points) to 19 s (bands at 153 k-points) on 4 vCPUs (AMD EPYC), summing to 34 s.", "Together these used 8.3 vCPU-minutes."]}}